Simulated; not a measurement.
{"formula": "Ti3CoNi2", "space_group": "P-3m1", "property": "Bader charges", "method": {"name": "r²SCAN, with Bader's analysis of the density", "program": "our DFT code", "known_error": "In our tests on over 100 crystals, our DFT code's and VASP's mean charges of an element differed by 0.01 e in the median, and by about 0.3 e at most, in perchlorates, where our DFT code's match a calculation with all the electrons."}, "notes": ["Sites are numbered by element in the order of the structure's list, and are given only where an element's atoms differ by 0.05 e or more.", "A Bader charge is not an oxidation state: in a salt it's usually smaller, and in an alloy it also counts how the atoms share the space.", "Our own script averages the atoms' charges, and gives any maximum of the density on a bond between two like atoms of a non-metal or metalloid to those atoms.", "Electrons between the atoms, as in an electride, count as an atom's unless the density has a maximum there.", "The remaining notes are on the crystal's structure and ground state.", "r²SCAN puts the magnetic metals Cr, Fe and Co too low in energy beside many of their compounds, so one that has been made can seem unstable, most of all where that element is among its competing phases.", "r²SCAN can give a metal moments that are too large, or that the real one lacks, and can choose the wrong order."], "structure": {"cell": {"a": 4.237, "c": 10.372}, "sites": [["Ti", "2c", 0, 0, 0.2484], ["Ti", "2d", "1/3", "2/3", 0.0849], ["Ti", "2d", "1/3", "2/3", 0.5872], ["Co", "2d", "1/3", "2/3", 0.8353], ["Ni", "1a", 0, 0, 0], ["Ni", "1b", 0, 0, 0.5], ["Ni", "2d", "1/3", "2/3", 0.3394]], "relaxed_in": "r²SCAN", "starting_structure": "a calculated one from the Alexandria database"}, "values": {"mean_charges_e": {"Ti": 1.3, "Co": -1.28, "Ni": -1.31}, "charges_of_unlike_sites_e": {"Ni1": -1.34, "Ni2": -1.23, "Ni3": -1.34}, "mean_basin_volumes_Å3": {"Ti": 10.1, "Co": 16.9, "Ni": 16.6}}, "ground_state": {"method": "r²SCAN", "program": "our DFT code", "energy_above_hull_meV_per_atom": 59, "magnetic_order": "ferrimagnetic"}, "run_times": {"this_property": ["Our DFT code, r²SCAN single point with Bader charges (12 atoms, 576 k-points, spin-polarised): 82 s on 16 vCPUs (AMD EPYC)."]}}